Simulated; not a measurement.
{"formula": "Ba2MgBi2", "space_group": "Cmc2_1", "property": "point defect", "of": {"defect": "La on Ba's site", "site": ["Ba", "4a", 0, 0.0325, 0]}, "method": {"name": "HSE06 supercell at one k-point, with the atoms held where r²SCAN+rVV10 left them after a search in PBEsol, and corrected for its size", "program": "VASP 6.6.1, with our DFT code for the band gap and the permittivities, and pydefect 0.10.1 for the correction"}, "notes": ["Charges from +1 to −1 were calculated, in a supercell of 50 atoms whose images lie 12.9 Å apart. There, at one mean-value k-point, away from Γ, VASP relaxed eleven defect structures with PBEsol, and then, with r²SCAN+rVV10, the best at each charge that the defect held. A relaxation stops, often at its first step in the second functional, once it is predicted to gain under 4 meV more in the first or 8 meV in the second, and that gain is counted. One that runs out of steps may have up to 50 meV left. The size correction (after Kumagai and Oba) uses a static permittivity of 16.1 to 16.4 by axis. Of two sites it is on the one that is lowest at a charge of +1, by 0.42 eV in PBEsol. Its other charges were started only there, and on another site its levels may differ.", "Only the nearest neighbours are listed, so longer bonds may be left out.", "A shallow level's depth isn't the hybrid's own, since the model takes its mass and permittivity from the study in r²SCAN.", "The remaining notes are on the crystal's structure and ground state.", "The ground state's two gaps alone don't show whether spin–orbit coupling has inverted the bands.", "Without spin–orbit coupling, the gap in r²SCAN+rVV10 of a compound of Pb, Bi or Po can be far wider than the real one, as it is in PbTe and Bi₂Te₃.", "With spin–orbit coupling a gap in r²SCAN+rVV10 is usually too narrow, unless the bands are inverted, so it needn't be nearer the real one than the gap without."], "caution": "Some of these results are doubtful; see the notes after them.", "values": {"host_band_gap_eV": 0.95, "stable_charges": [1, 0], "further_charges_may_be_stable": true, "transition_levels": [{"charges": "+1/0", "above_valence_band_eV": 0.95, "below_conduction_band_eV": 0.0, "kind": "shallow donor"}]}, "structure": {"cell": {"a": 4.996, "b": 18.659, "c": 8.538}, "sites": [["Ba", "4a", 0, 0.0325, 0], ["Ba", "4a", 0, 0.205, 0.3254], ["Mg", "4a", 0, 0.4076, 0.148], ["Bi", "4a", 0, 0.1686, 0.7278], ["Bi", "4a", 0, 0.4372, 0.7929]], "relaxed_in": "r²SCAN+rVV10", "starting_structure": "a calculated one from the Open Quantum Materials Database"}, "ground_state": {"method": "r²SCAN+rVV10", "program": "our DFT code", "energy_above_hull_meV_per_atom": 0, "magnetic_order": "none"}, "notes_on_the_results": {"notes": ["VASP then ran HSE06 on two of the defect's structures and on the perfect cell, with the atoms held. Those are the states that were stable in r²SCAN or might become so, with any other spin that lay lowest in PBEsol but that neither of the two could hold, and the hybrid hasn't tested any other charge. The valence-band top is the perfect cell's highest level, moved by r²SCAN's step from its k-point to the true top, and the gap of 1.0 eV is HSE06's by our DFT code. These values leave out spin–orbit coupling, which narrows the ground state's gap by 0.42 eV.", "As the Fermi level rises through the gap, the defect's charge goes from +1 to 0. (+1/0) is shallow: no deeper state of its electron was found, and a hydrogen-like model with a calculated band mass of 0.16 free-electron masses binds it by under 0.01 eV. No negative state was found to be stable in the gap.", "Counting from the valence-band top, the study from r²SCAN+rVV10's energies, in the same gap, has (+1/0) shallow, under 0.01 eV from the conduction-band bottom by a hydrogen-like model.", "At a charge of +1, it has 5 Bi at 3.26 to 3.46 Å and 4 Mg at 3.58 to 4.08 Å, where Ba had 5 Bi at 3.44 to 3.58 Å and 4 Mg at 3.64 to 4.06 Å.", "In HSE06 some of the charge is in a band at a charge of 0, so that state is left out.", "Where La has a partly filled d or f shell, its levels are less sure, since its structures and spins come from semilocal functionals, and a hybrid too can misplace such a shell. At a charge of −1 the extra electrons spread widely from each of the search's usual starting structures that settled in PBEsol, whose conduction band lies too low. So four distorted starting structures were relaxed again at a k-point where that band lies 0.18 eV higher. None gave a settled structure with those electrons localised in the gap. A DX centre isn't ruled out.", "These further numbers aren't settled. A state at a charge of 0 isn't counted, since some of the charge is in a band. If it is counted, then by HSE06's own states, at +1 and 0, (+1/0) lies 0.23 eV inside the conduction band. The energy of so spread an electron depends on the cell. At its one k-point, the perfect crystal's lowest empty level lies 0.46 eV above the conduction-band bottom, and the electron gains up to 0.07 eV by exchange with itself.", "Another form of this crystal is 3 meV per atom lower, so this one may be unstable to a distortion that this supercell can't hold."], "on_the_method": {"known_error": "Twenty donors' levels were 0.13 eV from measured ones on average, but the eight deeper than 0.1 eV were 0.3 off and the worst 1.2."}}, "run_times": {"this_property": ["Our DFT code, r²SCAN single point, 2 runs (10 atoms): 17 s (24 k-points) and 34 s (144 k-points) on 4 vCPUs (AMD EPYC).", "Our DFT code, r²SCAN single point with band energies (10 atoms, 60 k-points, bands at 102 k-points): 25 s on 16 vCPUs (AMD EPYC).", "Our DFT code, r²SCAN single point with band energies (10 atoms, 60 k-points, bands at 11 k-points): 23 s on 4 vCPUs (AMD EPYC).", "Our DFT code, HSE06 single point with band energies (10 atoms, 48 k-points, bands at 2 k-points): 2.0 min on 32 vCPUs (AMD EPYC).", "Our DFT code, r²SCAN single point with band energies (10 atoms, 48 k-points, bands at 4 k-points): 14 s on 4 vCPUs (Intel Xeon).", "Our DFT code, r²SCAN DFPT Γ-point phonons, permittivity and Born charges with their ground state (10 atoms, 60 k-points, 540-point k-mesh for the density and further k-points of its own for the field's response): 3.2 min on 16 vCPUs (AMD EPYC).", "pydefect, finite-size charge corrections, 11 runs: 2 to 3 s each on 4 vCPUs (AMD EPYC), summing to 23 s.", "Its runs, timed or not, include those on the perfect crystal, and the semilocal search for the defect's structures."]}}